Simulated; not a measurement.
{"formula": "Er2AlSi2", "space_group": "Immm", "property": "plasma frequency and Fermi velocity", "method": {"name": "r²SCAN", "program": "Our DFT code and BoltzTraP2 26.3.1", "known_error": "In our tests on 28 metals, its plasma frequencies missed the measured ones by 13% in the median and were mostly too high, most of all in the magnets Fe and FeSn, at 1.7 and 2.6 times the measured."}, "notes": ["BoltzTraP2 interpolated the bands from 331 irreducible k-points. The sums over the Fermi surface are at 300 K, without spin–orbit coupling. The plasma frequency is Drude's, unscreened. All electrons are taken to have one mean free path λ, which isn't calculated. Correlations that make electrons heavier are left out.", "The remaining notes are on the crystal's structure and ground state.", "Er is calculated as trivalent, with its 4f electrons held in the core, so their moment and levels are left out. Its PAW file is pslibrary's, regenerated with an added f projector that was set by agreement with VASP."], "structure": {"cell": {"a": 4.039, "b": 5.658, "c": 8.599}, "sites": [["Er", "4i", 0, 0, 0.2893], ["Al", "2b", 0, 0.5, 0.5], ["Si", "4g", 0, 0.2896, 0]], "relaxed_in": "r²SCAN", "starting_structure": "a measured one from the Crystallography Open Database"}, "values": {"plasma_frequency_eV": 4.17, "rms_fermi_velocity_1e5_m_per_s": 5.34, "resistivity_times_mean_free_path_1e-16_ohm_m2": 16.9, "lowest_plasma_frequency_eV": 3.23, "highest_plasma_frequency_eV": 5.26, "resistivity_times_mean_free_path_along_best_axis_1e-16_ohm_m2": 11.3, "resistivity_times_mean_free_path_along_worst_axis_1e-16_ohm_m2": 25.7}, "ground_state": {"method": "r²SCAN", "program": "our DFT code", "energy_above_hull_meV_per_atom": 0, "magnetic_order_without_4f_moments": "none"}, "notes_on_the_results": {"notes": ["The plasma frequency is 5.26 eV along b, 3.76 along a and 3.23 along c, with a root mean square of 4.17. On their own k-mesh, these sums have 0.46 states per eV and atom at the Fermi level.", "The resistivity times λ is 11.3 × 10⁻¹⁶ Ω m² along b, 20.0 along a and 25.7 along c, with a harmonic mean of 16.9."]}, "run_times": {"this_property": ["Our DFT code, r²SCAN single point with band energies, 3 runs (5 atoms, 576 k-points): from 11 s (bands at 136 k-points) to 15 s (bands at 320 k-points) on 4 vCPUs (AMD EPYC), summing to 41 s.", "BoltzTraP2, band interpolation and Boltzmann transport, 2 runs (5 atoms, 3 bands): 6 s (136 irreducible k-points) and 6 s (331 irreducible k-points) on 4 vCPUs (Intel Xeon).", "Together these used 3.5 vCPU-minutes."]}}